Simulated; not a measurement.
{"formula": "Ti6In2S", "space_group": "P-62m", "property": "Bader charges", "method": {"name": "r²SCAN, with Bader's analysis of the density", "program": "our DFT code", "known_error": "In our tests on over 100 crystals, our DFT code's and VASP's mean charges of an element differed by 0.01 e in the median, and by about 0.3 e at most, in perchlorates, where our DFT code's match a calculation with all the electrons."}, "notes": ["Sites are numbered by element in the order of the structure's list, and are given only where an element's atoms differ by 0.05 e or more.", "A Bader charge is not an oxidation state: in a salt it's usually smaller, and in an alloy it also counts how the atoms share the space.", "Our own script averages the atoms' charges, and gives any maximum of the density on a bond between two like atoms of a non-metal or metalloid to those atoms.", "Electrons between the atoms, as in an electride, count as an atom's unless the density has a maximum there."], "caution": "The crystal's structure or ground state is in some doubt; see the notes after the results.", "values": {"mean_charges_e": {"Ti": 0.8, "In": -1.42, "S": -1.98}, "charges_of_unlike_sites_e": {"Ti1": 0.76, "Ti2": 0.84}, "mean_basin_volumes_Å3": {"Ti": 13.8, "In": 27.1, "S": 19.1}}, "structure": {"cell": {"a": 7.437, "c": 3.26}, "sites": [["Ti", "3f", 0.2443, 0, 0], ["Ti", "3g", 0.64, 0, 0.5], ["In", "2c", "1/3", "2/3", 0], ["S", "1b", 0, 0, 0.5]], "relaxed_in": "r²SCAN", "starting_structure": "a calculated one from the Alexandria database"}, "ground_state": {"method": "r²SCAN", "program": "our DFT code", "energy_above_hull_meV_per_atom": 28, "magnetic_order": "antiferromagnetic"}, "notes_on_the_results": {"notes": ["The remaining notes are on the crystal's structure and ground state.", "DFT often gives a metal weak moments that the real one lacks, so this one's may not be real."]}, "run_times": {"this_property": ["Our DFT code, r²SCAN single point with Bader charges (18 atoms, 392 k-points, spin-polarised): 53 s on 16 vCPUs (AMD EPYC)."]}}